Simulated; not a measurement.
{"title": "A matched pair for the selective deposition of HfO₂: Hf(NMe₂)₄, with hexyne as the inhibitor, on Mo(110) and on HfO₂", "precursor": "Hf(NMe₂)₄ [tetrakis(dimethylamido)hafnium]", "inhibitor": "hexyne [3-hexyne]", "co-reactant": "H₂O [water]", "series": ["Selective deposition: Hf(NMe₂)₄ [tetrakis(dimethylamido)hafnium], after hexyne [3-hexyne], on two surfaces. The first is each member in turn, and the second is amorphous HfO₂ with 6.7 OH per nm²", "Selective deposition: Hf(NMe₂)₄ [tetrakis(dimethylamido)hafnium], after each inhibitor, on two surfaces. The first is bare Mo(110), and the second is amorphous HfO₂ with 6.7 OH per nm²"], "method": "Plane-wave PAW DFT, on periodic slabs. Learned potentials quenched any glass and proposed the poses and paths, and r²SCAN+rVV10 refined the lowest, so it gives the structures, bond lengths and charges. The other functionals' energies are single points on those structures, with hybrids only where the slab has a gap. A lower pose or path may exist, and only a few sorts of first reaction were searched. On a layer those were up to three sorts at what is left of the surface, and one attack on the inhibitor.", "known_errors": "Such calculations failed our test of whether they predict a measured selectivity. A kinetic rule, which we fixed beforehand, turned their energies into a call of growth on one surface, on the other, or with no selectivity. It was right for 22 of 50 published cases (44%), where always saying “no selectivity” is right for 25. Of the 25 selective cases it got 6 and had 3 backwards, and it called 9 of the other 25 selective. Where all the functionals agreed it was right for 19 of 38. On 24 further cases it got 11, as does that same guess. This tests the slabs, the energies and that rule together, and says nothing of any one energy's accuracy. The simpler comparisons of rates that are given here weren't tested themselves, and neither they nor the methods' agreement should be read as a forecast of whether or where a film grows. Each surface is one small, ideal patch, which is taken to stay as it is. A rate is that of the most reactive site that was found, however scarce, so a face with few such sites can seem as reactive as one with many. Steps, grain boundaries, dirt, later reactions, the precursor's decomposition in the gas and the growth of nuclei are left out, so a ratio of first steps' rates isn't a film's selectivity. This method's transition states missed our check against measurements: r²SCAN+rVV10 put 18 of 19, mostly of small molecules on silicon and metals, lower against the gas than experiments do, and was off by 0.38 eV on average (76% of their mean size, or 3.7 decades in a rate at 250 °C), and rev-vdW-DF2 by 0.30 eV (59%). A second check judged r²SCAN+rVV10's mean errors by pass marks that we fixed beforehand. Its measurements are mostly of small molecules, and its desorptions mostly of weakly bound ones, near 200 K. The 55 free-energy barriers to desorption from metals were 22% off, mostly too high, which passes, but is no better than guessing one value for all (rev-vdW-DF2 was 30% off, mostly too low, and misses). Without Au and Ag r²SCAN+rVV10's error is 32%, which would miss. The 31 on bare oxides and graphite were 18% off, which passes (rev-vdW-DF2 was 29% off, and misses). The 20 prefactors of desorption were 1.5 decades off, mostly too high, which only just passes, but is no better than guessing one value for all. The 16 free-energy barriers to a first reaction on metals were 26% off, mostly too low, which misses (rev-vdW-DF2 was 26% off, mostly too low, and misses). The 14 free-energy barriers to a layer's decomposition on metals were 51% off, mostly too high, which misses, and is no better than guessing one value for all (rev-vdW-DF2 was 50% off, and misses). The worst was four times too high, in a perfect layer that left its fragments no free site, and 3 more layers gave no value. The 10 chances that a precursor reacts at a collision were 4.2 decades off, too high in 8, which misses, and is no better than guessing one value for all (rev-vdW-DF2 was 4.0 decades off, too high in 8, and misses). About half of those references are our estimates from the dose that saturates a face, whereas the calculation is for its best site. The 12 chances that H₂ or CH₄ reacts at a collision with a metal were 1.6 decades off, too high in 12, which passes (rev-vdW-DF2 was 1.0 decades off, too high in 10, and passes). The 43 full layers' densities were 27% off, which misses. On metals the outcome was right for 42 of 43 molecules that react on heating, and 18 of 27 that leave whole, which misses. Another 5 of its slowest cases hadn't ended. No rate was checked for a precursor of Mo, Ru or Hf, on a native oxide, or for any precursor on a layer.", "definitions": "Energies are electronic ones, in eV, with no zero-point term. A binding energy, a top and a reaction energy count from the surface and the molecule apart, and are negative where they lie lower. A reaction's top is its highest saddle, or what stands in for one, and its products may lie higher still. Its barrier is that top above the whole molecule's bound state, as it's given. No barrier was searched between that state and the gas or a path's start, so the desorption barrier is taken as the binding's size. A reaction's values are those of the site where its path was followed, and its product may lie lower at another. A table of the fastest reaction's rates takes each method's own fastest at each temperature. But on a layer each reaction's way in from the gas was followed too, and gives the top where it's the harder step. A layer's loss counts from the intact layer, with any co-reactant apart. It's that of one of the better-held molecules, so a weaker one may go sooner, and the last ones later. A method that has no value for it is given r²SCAN+rVV10's in the fates. Those and the uptakes are a freshly dosed layer's, before any co-reactant. A star marks what is bound to the surface, and ·H a molecule or ligand that has taken up a hydrogen.", "rates": {"about": "Rates are by transition-state theory, from each named method's energies on r²SCAN+rVV10's structures, with a value for each temperature. The spread is the range of the methods' logarithms. rev-vdW-DF2 and optB88-vdW are close kin, so their agreement shows little. Gases are ideal, with their translation, rigid rotation, symmetry number and spin. Calculated vibrations are r²SCAN+rVV10's harmonic ones, of the whole molecule and of the surface's light atoms that it engages. A small imaginary one counts as real, and any under 50 cm⁻¹ is raised to that. Estimated vibrations come from a rule of ours, which turns a gas's rigid motions into soft vibrations and is fitted to calculated ones, so their prefactors are only typical ones. On 919 calculated states, most of them outside that fit, it misses the free energy's thermal part by 12% on average (about 13-fold in a rate at 280 °C), and by far more with bulky ligands, so it's shifted to match a like calculated state where there is one. For a bulky precursor that is bonded or reacting on an insulator's layer, that shift instead comes from fits of ours to how tightly its structure is held, made on about 4,000 calculated states. With each face left out in turn, they miss those states' thermal part by 5% on average (about threefold in a rate at 250 °C). They're less sure in the most crowded states, and at a top that is no saddle. On a conductor's layer the same fits are used, and are less sure, since they were made on insulators. They're corrected there by half of their mean miss on the clean face, for that precursor or else for others. Every site is taken to cover 0.2 nm², to match the calculated one, to ignore its neighbours and to trap each molecule that strikes it while it's empty. Desorption follows from that by detailed balance. “At once” marks a constant over kT/h, about 10¹³ s⁻¹, where this theory fails and no spread is given. A reaction's rate is how fast an unreacted site is converted for good, if that were its only reaction. A product can fall back until its by-product leaves, or until a further step uses it up, which is assumed to take a second. Only the time that a site spends unreacted is counted, so a rate can exceed that step's. A layer's group that leaves as a molecule counts as lost only once it's in the gas. An H atom that splits off an arriving molecule on a metal is assumed not to return. The rate includes the wait for a molecule, so it can't exceed the collisions, and methods that all reach that limit may still differ on the barrier. Tunnelling, other conformers and a weakly bound molecule's free gliding are left out, so the spread isn't the whole error. These are single steps on an ideal face, and not rates of growth.", "celsius": [150, 250, 350], "pressures_Pa": {"precursor": 10, "inhibitor": 100, "co-reactant": 100}}, "surfaces": {"Mo(110)": {"is": "bare Mo(110)", "work_function_eV": {"r²SCAN+rVV10": 4.74}}, "HfO₂": {"is": "amorphous HfO₂ with 6.7 OH per nm²", "note": "This is one patch of 1.2 nm² of one glass, whose sites differ from each other and from other patches'.", "slab's_band_edges_from_the_vacuum_eV": {"r²SCAN+rVV10": {"highest_filled": -5.69, "lowest_empty": -1.4}, "HSE06-D3(BJ)": {"highest_filled": -6.39, "lowest_empty": -1.07}}}}, "precursor_on_the_clean_surfaces": {"Mo(110)": {"cell": "1.12 nm², 64 atoms before the gas, 3×3 k-points and 510 eV", "whole_molecule": {"held_by": "3 bonds between its Hf and the face's Mo and 3 bonds between its N and the face's Mo", "shortest_distances_Å": {"its Hf to the face's Mo": 2.95, "its N to the face's Mo": 2.3}, "its_most_stretched_bond": "Hf–N, by 7%", "bader_charge_of_the_bound_molecule_e": -0.42, "binding_energy_eV": {"r²SCAN+rVV10": -3.72, "rev-vdW-DF2": -3.24, "optB88-vdW": -3.25, "spread": "0.48 eV (13%)"}, "vibrations": "calculated", "desorption": {"log10_rate_constant_per_second": {"r²SCAN+rVV10": [-20.9, -12.5, -6.8], "rev-vdW-DF2": [-15.3, -7.9, -3.0], "optB88-vdW": [-15.4, -8.0, -3.0], "spread": [5.6, 4.6, 3.8]}}}, "fastest_reaction_by_r²SCAN+rVV10_at_250_C": {"equation": "Hf(NMe₂)₄ → C₈H₂₃HfN₄* + H*, by C–H scission", "sort": "scission of one of its C–H bonds", "lengths_at_its_top_Å": {"C–H, parting": 1.51}, "bader_charge_of_the_gas's_atoms_at_its_end_e": -1.26, "barrier_eV": {"r²SCAN+rVV10": 0.47, "rev-vdW-DF2": 0.42, "optB88-vdW": 0.48, "spread": "0.06 eV (13%)"}, "reaction_energy_eV": {"r²SCAN+rVV10": -4.46, "rev-vdW-DF2": -3.91, "optB88-vdW": -3.82, "spread": "0.64 eV (14%)"}, "vibrations": "calculated"}, "log10_rate_of_the_fastest_reaction_per_site_per_second": {"r²SCAN+rVV10": [4.1, 4.1, 4.0], "rev-vdW-DF2": [4.1, 4.1, 4.0], "optB88-vdW": [4.1, 4.1, 4.0], "spread": [0.0, 0.0, 0.0]}, "other_reactions": [{"equation": "Hf(NMe₂)₄ → Hf(NMe₂)₃* + NMe₂*", "doubts": ["Some of these results are doubtful; see the notes after them."], "r²SCAN+rVV10": {"reaction_energy_eV": -3.84}, "notes_on_the_results": {"doubts": ["At 250 °C its product mostly falls back.", "One of its bonds parts where no saddle was located, so its saddle is that of another stage."]}}]}, "HfO₂": {"cell": "1.19 nm², 105 atoms before the gas, 1×1 k-points and 540 eV", "doubts": ["Some of these results are doubtful; see the notes after them."], "whole_molecule": {"held_by": "1 bond between its Hf and the face's O, 1 bond between its N and the face's Hf and 1 hydrogen bond between its N and the face's H", "shortest_distances_Å": {"its Hf to the face's O": 2.13, "its N to the face's Hf": 2.33, "its N to the face's H": 1.88}, "its_most_stretched_bond": "Hf–N, by 11%", "bader_charge_of_the_bound_molecule_e": 0.07, "binding_energy_eV": {"r²SCAN+rVV10": -2.19, "rev-vdW-DF2": -1.83, "optB88-vdW": -2.14, "HSE06-D3(BJ)": -2.18, "ωB97M-V": -2.24, "spread": "0.41 eV (19%)"}, "vibrations": "calculated", "desorption": {"log10_rate_constant_per_second": {"r²SCAN+rVV10": [-2.5, 2.2, 5.5], "rev-vdW-DF2": [1.7, 5.7, 8.3], "optB88-vdW": [-1.9, 2.7, 5.9], "HSE06-D3(BJ)": [-2.4, 2.3, 5.5], "ωB97M-V": [-3.2, 1.7, 5.0], "spread": [4.9, 4.0, 3.3]}}}, "fastest_reaction_by_r²SCAN+rVV10_at_250_C": {"equation": "O–H* + Hf(NMe₂)₄ → O–Hf(NMe₂)₃* + HNMe₂", "doubts": ["Some of these results are doubtful; see the notes after them."], "sort": "exchange of its NMe₂ with the face's O–H", "lengths_at_its_top_Å": {"O–H, parting": 1.1, "H–N, forming": 1.5, "Hf–O, forming": 2.56}, "barrier_eV": {"r²SCAN+rVV10": 0.13, "rev-vdW-DF2": 0.16, "optB88-vdW": 0.12, "HSE06-D3(BJ)": 0.13, "ωB97M-V": 0.11, "spread": "0.05 eV (38%)"}, "desorption_barrier_of_the_by_product_eV": {"r²SCAN+rVV10": 1.08, "rev-vdW-DF2": 0.94, "optB88-vdW": 1.08, "HSE06-D3(BJ)": 0.92, "ωB97M-V": 1.17, "spread": "0.25 eV (23%)"}, "vibrations": "calculated and estimated", "notes_on_the_results": {"doubts": ["Another proposed path, which might be lower, came to nothing in DFT."]}}, "log10_rate_of_the_fastest_reaction_per_site_per_second": {"r²SCAN+rVV10": [4.1, 4.1, 4.0], "rev-vdW-DF2": [4.1, 4.1, 3.9], "optB88-vdW": [4.1, 4.1, 4.0], "HSE06-D3(BJ)": [4.1, 4.1, 4.0], "ωB97M-V": [4.1, 4.1, 4.0], "spread": [0.0, 0.0, 0.1]}, "other_reactions": [{"equation": "Hf(NMe₂)₄ → HfC₈H₂₄N₄(H)*, with what it took from the face in brackets", "no_result": "DFT followed it, but its top, its product or its rate was unsound, so its values are left out. As calculated it wasn't clearly faster than those that are given, though it might be."}, {"equation": "Hf(NMe₂)₄ → Hf(NMe₂)₃* + NMe₂*", "no_result": "DFT followed it, but its top, its product or its rate was unsound, so its values are left out. As calculated it wasn't clearly faster than those that are given, though it might be."}], "notes_on_the_results": {"doubts": ["The face has rearranged under the bound molecule, in that 1 of its Hf–O bonds parted. The binding includes that, and no barrier to it was searched for."]}}}, "inhibitor_on_the_clean_surfaces": {"Mo(110)": {"cell": "1.12 nm², 64 atoms before the gas, 3×3 k-points and 510 eV", "whole_molecule": {"held_by": "6 bonds between its C and the face's Mo", "shortest_distances_Å": {"its C to the face's Mo": 2.14}, "its_most_stretched_bond": "C–C, by 17%", "bader_charge_of_the_bound_molecule_e": -1.14, "binding_energy_eV": {"r²SCAN+rVV10": -4.51, "rev-vdW-DF2": -4.14, "optB88-vdW": -4.0, "spread": "0.51 eV (11%)"}, "vibrations": "calculated", "desorption": {"log10_prefactor_per_second_at_250_C": 18.9, "log10_rate_constant_per_second": {"r²SCAN+rVV10": [-34.8, -24.5, -17.6], "rev-vdW-DF2": [-30.3, -20.9, -14.5], "optB88-vdW": [-28.7, -19.6, -13.4], "spread": [6.1, 4.9, 4.2]}}}, "fastest_reaction_by_r²SCAN+rVV10_at_250_C": {"equation": "hexyne → C₆H₉* + H*, by C–H scission", "doubts": ["Some of these results are doubtful; see the notes after them."], "sort": "scission of one of its C–H bonds", "lengths_at_its_top_Å": {"C–H, parting": 1.64}, "bader_charge_of_the_gas's_atoms_at_its_end_e": -1.77, "barrier_eV": {"r²SCAN+rVV10": 0.53, "rev-vdW-DF2": 0.49, "optB88-vdW": 0.54, "spread": "0.05 eV (9%)"}, "top_eV": {"r²SCAN+rVV10": -3.98, "rev-vdW-DF2": -3.65, "optB88-vdW": -3.46, "spread": "0.52 eV (13%)"}, "reaction_energy_eV": {"r²SCAN+rVV10": -4.54, "rev-vdW-DF2": -4.16, "optB88-vdW": -4.0, "spread": "0.54 eV (12%)"}, "vibrations": "calculated", "log10_prefactor_per_second_at_250_C": 13.2, "notes_on_the_results": {"doubts": ["By r²SCAN+rVV10 at 250 °C its H could return within a second, so its rate holds only if that H is carried off.", "Its reaction energy is that of a lower form of the product, to which no way was calculated."]}}, "log10_rate_of_the_fastest_reaction_per_site_per_second": {"r²SCAN+rVV10": [5.5, 5.4, 5.4], "rev-vdW-DF2": [5.5, 5.4, 5.4], "optB88-vdW": [5.5, 5.4, 5.4], "spread": [0.0, 0.0, 0.0]}}, "HfO₂": {"cell": "1.19 nm², 105 atoms before the gas, 1×1 k-points and 540 eV", "whole_molecule": {"held_by": "no bond or hydrogen bond, going by distances", "shortest_distances_Å": {"its C to the face's Hf": 2.91}, "bader_charge_of_the_bound_molecule_e": 0.02, "binding_energy_eV": {"r²SCAN+rVV10": -0.95, "rev-vdW-DF2": -0.77, "optB88-vdW": -1.01, "HSE06-D3(BJ)": -1.05, "ωB97M-V": -1.04, "spread": "0.28 eV (29%)"}, "vibrations": "calculated", "desorption": {"log10_prefactor_per_second_at_250_C": 17.0, "log10_rate_constant_per_second": {"r²SCAN+rVV10": [6.9, 8.8, 10.1], "rev-vdW-DF2": [9.0, 10.6, 11.6], "optB88-vdW": [6.2, 8.3, 9.6], "HSE06-D3(BJ)": [5.7, 7.9, 9.3], "ωB97M-V": [5.9, 8.0, 9.4], "spread": [3.3, 2.7, 2.3]}}}, "fastest_reaction_by_r²SCAN+rVV10_at_250_C": {"equation": "O–H* + hexyne → O–(hexyne·H)*", "doubts": ["Some of these results are doubtful; see the notes after them."], "sort": "addition of the face's O–H across its C≡C bond", "lengths_at_its_top_Å": {"O–H, parting": 0.99, "O–H, forming": 1.73, "O–C, forming": 2.08}, "bader_charge_of_the_gas's_atoms_at_its_end_e": 0.55, "barrier_eV": {"r²SCAN+rVV10": 1.72, "rev-vdW-DF2": 1.65, "optB88-vdW": 1.7, "HSE06-D3(BJ)": 1.89, "ωB97M-V": 1.97, "spread": "0.32 eV (19%)"}, "top_eV": {"r²SCAN+rVV10": 0.77, "rev-vdW-DF2": 0.88, "optB88-vdW": 0.69, "HSE06-D3(BJ)": 0.84, "ωB97M-V": 0.93, "spread": "0.24 eV (31%)"}, "reaction_energy_eV": {"r²SCAN+rVV10": -1.93, "rev-vdW-DF2": -1.78, "optB88-vdW": -1.92, "HSE06-D3(BJ)": -2.05, "ωB97M-V": -1.83, "spread": "0.27 eV (14%)"}, "vibrations": "calculated", "log10_prefactor_per_second_at_250_C": 10.8, "notes_on_the_results": {"doubts": ["Its top is that of an earlier step, on the one way that DFT traced back from its path's start, and another way might be lower."]}}, "log10_rate_of_the_fastest_reaction_per_site_per_second": {"r²SCAN+rVV10": [-10.8, -8.9, -7.6], "rev-vdW-DF2": [-12.0, -9.9, -8.5], "optB88-vdW": [-9.8, -8.1, -6.9], "HSE06-D3(BJ)": [-11.8, -9.6, -8.2], "ωB97M-V": [-12.8, -10.4, -8.9], "spread": [3.0, 2.3, 2.0]}}}, "inhibitor_layers": {"Mo(110)": {"form": "a layer of C₆H₉ from hexyne, held by C–Mo bonds (hexyne → C₆H₉* + ½ H₂)", "molecules_in_the_cell": 5, "molecules_per_nm2": 3.3, "height_Å": 4.7, "bonds_to_the_face": {"C–Mo": {"for_each_molecule": 7.2, "mean_Å": 2.26}}, "share_of_the_face_hidden_from_above": 0.96, "widest_opening_from_above_Å": 0.9, "widest_opening_with_one_missing_Å": 2.6, "energy_of_adding_the_first_eV": {"r²SCAN+rVV10": -3.76, "rev-vdW-DF2": -3.53, "optB88-vdW": -3.39, "spread": "0.37 eV (10%)"}, "loss_by_H₂O": {"equation": "C₆H₉* + H₂O → hexyne + OH*", "doubts": ["Some of these results are doubtful; see the notes after them."], "top_eV": {"r²SCAN+rVV10": -0.03, "rev-vdW-DF2": 0.06, "optB88-vdW": 0.03, "spread": "0.09 eV"}, "note": "In r²SCAN+rVV10 its top is crossed far faster than this, and the rate is set by the escape of what leaves.", "reaction_energy_with_the_by_product_adsorbed_eV": {"r²SCAN+rVV10": -1.09, "rev-vdW-DF2": -0.93, "optB88-vdW": -1.05, "spread": "0.16 eV (15%)"}, "reaction_energy_with_the_by_product_in_the_gas_eV": {"r²SCAN+rVV10": 1.12, "rev-vdW-DF2": 1.03, "optB88-vdW": 0.85, "spread": "0.27 eV (24%)"}, "vibrations": "calculated", "log10_rate_per_molecule_per_second": {"r²SCAN+rVV10": [-6.2, -2.8, -0.9], "rev-vdW-DF2": [-4.4, -1.8, -0.1], "optB88-vdW": [-2.6, -0.2, 1.2], "spread": [3.6, 2.6, 2.1]}, "notes_on_the_results": {"doubts": ["The layer is crowded, in that its weakest molecule gains 1.1 eV less than a lone one in r²SCAN+rVV10. Any one molecule's loss can relieve that, so a fast loss may only thin the layer."]}}}, "HfO₂": {"no_layer": "No layer was built, since by r²SCAN+rVV10 the whole molecule leaves within a second even at 100 °C, and no reaction that was found would leave a lasting product within an hour at 1 kPa and up to 400 °C."}}, "precursor_on_a_full_layer": {"Mo(110)": {"cell": "1.54 nm², with 163 atoms in the slab and its layer, 2×2 k-points and a cutoff of 510 eV", "not_searched": ["No attack on the inhibitor was searched, since none of the usual sorts suits it and this precursor."], "whole_molecule": {"held_by": "no bond or hydrogen bond, going by distances", "shortest_distances_Å": {"its H to an inhibitor's H": 2.13}, "height_of_its_Hf_above_the_undisturbed_layer's_highest_heavy_atom_Å": 3.5, "bader_charge_of_the_bound_molecule_e": 0.02, "binding_energy_eV": {"r²SCAN+rVV10": -0.76, "rev-vdW-DF2": -0.62, "optB88-vdW": -0.91, "spread": "0.29 eV (38%)"}, "vibrations": "estimated", "desorption": {"log10_prefactor_per_second_at_250_C": 19.1, "log10_rate_constant_per_second": {"r²SCAN+rVV10": [11.3, 12.8, "at once"], "rev-vdW-DF2": ["at once", "at once", "at once"], "optB88-vdW": [9.5, 11.4, 12.6]}}}, "fastest_reaction_by_r²SCAN+rVV10_at_250_C": {"equation": "Hf(NMe₂)₄ → C₈H₂₃HfN₄* + H*, by C–H scission", "doubts": ["Some of these results are doubtful; see the notes after them."], "sort": "scission of one of its C–H bonds", "lengths_at_its_top_Å": {"C–H, parting": 1.73}, "barrier_eV": {"r²SCAN+rVV10": 2.28, "rev-vdW-DF2": 2.43, "optB88-vdW": 2.53, "spread": "0.25 eV (11%)"}, "top_eV": {"r²SCAN+rVV10": 1.51, "rev-vdW-DF2": 1.8, "optB88-vdW": 1.61, "spread": "0.29 eV (19%)"}, "reaction_energy_eV": {"r²SCAN+rVV10": 0.09, "rev-vdW-DF2": 0.27, "optB88-vdW": 0.02, "spread": "0.25 eV"}, "vibrations": "estimated", "log10_prefactor_per_second_at_250_C": 10.4, "notes_on_the_results": {"doubts": ["Its product has a HfC₈H₂₃N₄ with no bond to the face or the layer. Whether that would stay wasn't calculated."]}}, "log10_rate_of_the_fastest_reaction_per_site_per_second": {"r²SCAN+rVV10": [-21.4, -18.3, -16.1], "rev-vdW-DF2": [-24.9, -21.1, -18.4], "optB88-vdW": [-22.6, -19.2, -16.9], "spread": [3.5, 2.8, 2.3]}}}, "precursor_on_a_layer_with_one_molecule_missing": {"Mo(110)": {"cell": "1.54 nm², with 148 atoms in the slab and its layer, 2×2 k-points and a cutoff of 510 eV", "not_searched": ["No attack on the inhibitor was searched, since none of the usual sorts suits it and this precursor.", "The products of scission of its Hf–NMe₂ bond didn't keep their bonds as DFT relaxed them."], "whole_molecule": {"held_by": "no bond or hydrogen bond, going by distances", "shortest_distances_Å": {"its H to the face's Mo": 2.5}, "height_of_its_Hf_above_the_undisturbed_layer's_highest_heavy_atom_Å": 2.3, "bader_charge_of_the_bound_molecule_e": 0.01, "binding_energy_eV": {"r²SCAN+rVV10": -0.88, "rev-vdW-DF2": -0.72, "optB88-vdW": -1.04, "spread": "0.32 eV (36%)"}, "vibrations": "estimated", "desorption": {"log10_prefactor_per_second_at_250_C": 19.1, "log10_rate_constant_per_second": {"r²SCAN+rVV10": [9.9, 11.7, 12.9], "rev-vdW-DF2": [11.9, "at once", "at once"], "optB88-vdW": [8.1, 10.2, 11.6], "spread": [3.8, null, null]}}}, "fastest_reaction_by_r²SCAN+rVV10_at_250_C": {"equation": "Hf(NMe₂)₄ → C₈H₂₃HfN₄* + H*, by C–H scission", "doubts": ["Some of these results are doubtful; see the notes after them."], "sort": "scission of one of its C–H bonds", "lengths_at_its_top_Å": {"C–H, parting": 1.58}, "barrier_eV": {"r²SCAN+rVV10": 0.65, "rev-vdW-DF2": 0.72, "optB88-vdW": 0.84, "spread": "0.19 eV (29%)"}, "top_eV": {"r²SCAN+rVV10": -0.23, "rev-vdW-DF2": 0.0, "optB88-vdW": -0.2, "spread": "0.23 eV (100%)"}, "reaction_energy_eV": {"r²SCAN+rVV10": -1.19, "rev-vdW-DF2": -0.87, "optB88-vdW": -1.09, "spread": "0.32 eV (27%)"}, "vibrations": "estimated", "log10_prefactor_per_second_at_250_C": 11.1, "notes_on_the_results": {"doubts": ["By r²SCAN+rVV10 at 250 °C its H could return within a second, so its rate holds only if that H is carried off."]}}, "log10_rate_of_the_fastest_reaction_per_site_per_second": {"r²SCAN+rVV10": [-0.1, -0.9, -1.4], "rev-vdW-DF2": [-2.8, -3.1, -3.3], "optB88-vdW": [-0.5, -1.2, -1.7], "spread": [2.7, 2.2, 1.9]}}}, "comparison": {"about": "These are calculated steps on ideal slabs, and no forecast of whether or where a film grows, even where the methods agree. A rule that we built on such steps called 22 of 50 published cases of selective deposition rightly (44%), where always saying “no selectivity” gets 25. What follows comes from the same states as the rates above. The precursor's uptake is how often an empty site gains it for at least a second. Where the bound molecule stays that long, every collision is assumed to count, less any that a calculated saddle before that state turns back. Otherwise it's the collisions times the chance of its likeliest reaction that leaves its central atom there. It has a range where a product can fall back or carry that atom off, or where the whole molecule, if it ignored its neighbours, would fill most sites but leaves within a second, as the further step that uses that state up takes a second or no time. Where r²SCAN+rVV10 has a by-product leave within that second, its calculated exit is the further step, and gives no range. By our own criterion the inhibitor stays where a lone molecule takes the layer's form within 100 s at 100 Pa, and then can't return to the gas within a second. A form that loses an H to a metal, or an acidic one to a bare metallic nitride's N or a metal's adsorbed O (whose hop to the metal is assumed), stays instead unless it's over 0.2 eV uphill in free energy, with that H adsorbed or gone as H₂ at 0.1 Pa, and always where we lack the H's energy. The layer is then taken to be complete, unless heat removes one of its molecules, or takes one over the top of a scission on a metal (other than a β hydrogen's), within a second, which may only thin it, and the precursor then has no rate. Nor has it where a form that wouldn't last crosses such a top, or loses one of two fragments other than H, sooner than it returns to the gas. Otherwise, where no form stays the surface is taken to be clean, though a few molecules may still break there, and where only another form does, whose layer wasn't calculated, the precursor has no rate. A layer is full by our own cut-off on what a further molecule gains, and a missing molecule's site is as it was before the inhibitor came. Further bonds, cross-links and reactions of a molecule's leftover ligands are left out, and only a few sorts of loss were searched. A form that has given off a by-product is assumed not to return, though on a hydroxylated oxide it might, by taking a neighbouring OH's proton.", "the_inhibitor's_fate": {"Mo(110)": {"note": "These leave out its decomposition, which has no calculated rate.", "r²SCAN+rVV10": ["stays unless it decomposes", "stays unless it decomposes", "stays unless it decomposes"], "rev-vdW-DF2": ["stays unless it decomposes", "stays unless it decomposes", "stays unless it decomposes"], "optB88-vdW": ["stays unless it decomposes", "stays unless it decomposes", "stays unless it decomposes"]}, "HfO₂": {"r²SCAN+rVV10": ["reacts too slowly to stay", "reacts too slowly to stay", "reacts too slowly to stay"], "rev-vdW-DF2": ["reacts too slowly to stay", "reacts too slowly to stay", "reacts too slowly to stay"], "optB88-vdW": ["reacts too slowly to stay", "reacts too slowly to stay", "reacts too slowly to stay"], "HSE06-D3(BJ)": ["reacts too slowly to stay", "reacts too slowly to stay", "reacts too slowly to stay"], "ωB97M-V": ["reacts too slowly to stay", "reacts too slowly to stay", "reacts too slowly to stay"]}}, "log10_of_the_precursor's_uptake_on_Mo(110)_over_that_on_HfO₂": {"without the inhibitor": {"r²SCAN+rVV10": [0.0, 0.0, 0.0], "rev-vdW-DF2": [0.0, 0.0, 0.2], "optB88-vdW": [0.0, 0.0, 0.0], "spread": [0.0, 0.0, 0.2]}}, "at_250_C": {"the inhibitor": "By r²SCAN+rVV10, on Mo(110) the inhibitor stays unless it decomposes, and on HfO₂ it reacts too slowly to stay. On Mo(110) H₂O removes a better-held molecule of the layer in about 10^3 s (C₆H₉* + H₂O → hexyne + OH*, +1.1 eV), which may only thin it, as it's crowded. What that leaves can differ from the calculated gap. On Mo(110) one more molecule would still lower the free energy, by about 0.7 eV, so a real layer may be denser, and may block better. On Mo(110) no rate is given for the layer's loss by heat.", "without the inhibitor": "By r²SCAN+rVV10, on Mo(110) the precursor binds by 3.7 eV and stays, and is assumed to be taken up at every collision, which is an upper limit, as any barrier on its way in is left out. On HfO₂ the precursor is taken up by reacting (O–H* + Hf(NMe₂)₄ → O–Hf(NMe₂)₃* + HNMe₂), at about 10^4 s⁻¹. Its calculated uptake is within tenfold on the two by all 3 methods. It's over 1 s⁻¹ on both by all 3 methods."}}, "run_times": {"about": "Measured hours of all the calculations that this pair draws on, most of which other records share. A card is a GPU.", "programs": ["dft", "dft", "PET-MAD-S 1.6.0", "simple-dftd3 1.7"], "r²SCAN+rVV10": {"core_hours": 1158.11}, "rev-vdW-DF2": {"core_hours": 116.29}, "optB88-vdW": {"core_hours": 140.18}, "HSE06-D3(BJ)": {"core_hours": 7.58, "card_hours": 0.09}, "ωB97M-V": {"core_hours": 21.6, "card_hours": 0.2}, "searches, and other runs": {"core_hours": 358.53, "card_hours": 0.25}}}